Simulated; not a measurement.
{"material": "amorphous Si₃N₄", "defect": "Mn in place of Si", "method": "These results are calculated by density functional theory, in the hybrid HSE06 unless a key names another functional. The film is modelled by 6 periodic cells, with no surface, which were chosen from 32 for a low energy, a wide gap and few dangling bonds. First learned NEP potentials quenched them from the melt at about 20 K/ps and a chosen density, with springs against gas molecules, and the learned PET-MAD-S 1.6 annealed those. r²SCAN then aged each by keeping whichever of over 100 local disturbances lowered it, and r²SCAN+rVV10 relaxed it to zero stress. Plain r²SCAN then relaxed its atoms once more. Each site is a random Si atom of a cell. The film only relaxes about the defect, and isn't melted or annealed with it, so an impurity that was there during growth may be bonded otherwise. Our plane-wave PAW DFT code relaxed each charge at fixed volume and spin, first in r²SCAN (500 eV) from distorted starts and from the neighbouring charges' structures, and then in HSE06 (450 eV) from the best of those, at Γ. Spin–orbit coupling and zero-point motion are left out. Charged cells have Kumagai and Oba's correction, and vertical levels that of Gake et al., both in our own code, with the film's dielectric constants from perturbation theory in r²SCAN, at Γ in one to three of its cells.", "known_error": "In our tests, mostly on vacancies, H and main-group guests in oxides and nitrides, a site's thermodynamic level in HSE06 moved by 0.05 eV in VASP at the same structures (root mean square), by 0.2 in a cell four times as large, and by 0.2 with 60% more starts, which moved a mean of six sites by 0.1. Most hardly moved, and a few by 1 eV or more. Those starts moved HSE06's vertical levels by 0.4 eV, and formation energies in both HSE06 and r²SCAN by 0.2, apart from two sites in Si₃N₄. Where we compared them, HSE06's gaps of such cells lay from about 1.5 eV under measured ones (SiO₂ and AlN) to about 1 over (Nb₂O₅), so whether a level near an edge is in a real film's gap isn't settled.", "check_against_measurements": "We found no measured level of an identified defect in an amorphous nitride. In HSE06, eleven vertical levels in amorphous oxides were 0.9 eV from measured absorption, photoemission and detrapping energies (root mean square), which misses our bar of 0.6, though an absorption also has the attraction that these leave out. The error in a change was 1.2 eV, against 2.1 for predicting none. HSE06's thermodynamic levels in two silicate glasses failed against redox potentials in melts: under 80% of pairs were in order, and changes were worse than predicting none. A melt compensates each charge and these cells don't, and the errors follow the defect's charge, by about 1 eV for each unit.", "definitions": "A level is the Fermi level at which two relaxed charges are equal in energy, whatever barrier lies between them. A vertical level keeps the atoms of its first charge, and has no attraction between electron and hole. Each method's edges are its own highest filled and lowest empty levels of the same cell with nothing added. They can be tail states, and they and the film's own traps can lie on the miscoordinated atoms that a fast quench leaves. U is the level at which a charge gains an electron less that at which it loses one. It is given only at sites where every carrier is on or beside the defect, and the spin on the Mn changes in both steps with no bond between anions made or broken, so its mean needn't be the difference of the mean levels. A carrier counts as spread if under about half of it lies in a sphere of 15 atoms' volume. So small a cell can't hold a shallow, hydrogen-like state. A state with no unpaired electron is spin-restricted. Each method has its own state of each charge, which is the lowest that it found, except that one with a spread carrier has to be 0.7 eV lower to count, and one with a carrier trapped elsewhere 0.5 eV. Charges that weren't tried can be lower, as the film itself can trap further carriers. A bond is any contact within 0.45 Å of the covalent radii's sum that no third atom bridges at over 80°. Formation energies have the Fermi level at the method's own valence edge, and exchange atoms with δ-Mn and Si. They leave out what the glass itself gained, where undoing the defect shows a gain. If the Mn held all the change, its formal valence would be the charge plus 4. An atom's spin or share is that in its Voronoi cell.", "charges_tried": ["+1", "0", "−1", "−2"], "site": "5 of 6", "place_angstrom": [7.14, 9.31, 4.81], "bonds_of_the_Si_that_was_there_in_r2scan": "N at 1.65, N at 1.77, N at 1.78, N at 1.92 Å", "the_host_cells_atoms_by_number_of_bonds_in_r2scan": {"N": {"3": 62, "4": 2}, "Si": {"4": 46, "5": 2}}, "structure_before_relaxing_made_from_the_r2scan_host": {"lattice_angstrom": [[10.525, -0.231, 0.111], [-0.231, 10.888, -0.115], [0.111, -0.115, 10.634]], "positions_angstrom": {"N1": [6.14, 2.13, 5.63], "N2": [4.15, 8.65, 9.41], "N3": [0.0, 9.87, 6.11], "N4": [9.1, 1.1, 1.69], "N5": [2.66, 4.14, 2.03], "N6": [0.7, 3.73, 5.88], "N7": [0.6, 5.98, 2.21], "N8": [2.1, 9.37, 7.78], "N9": [10.3, 8.04, 4.06], "N10": [5.44, 8.87, 4.57], "N11": [0.12, 5.37, 7.87], "N12": [2.52, 6.54, 8.42], "N13": [10.25, 6.74, 10.46], "N14": [2.95, 8.1, 3.12], "N15": [2.86, 10.4, 5.28], "N16": [4.92, 2.4, 8.09], "N17": [0.61, 7.28, 6.35], "N18": [9.26, -0.08, 9.71], "N19": [9.66, 2.34, 9.97], "N20": [4.09, 3.38, 10.2], "N21": [3.01, 10.22, 1.38], "N22": [3.93, 6.18, 0.25], "N23": [1.98, 7.76, 0.43], "N24": [7.97, 9.68, 3.12], "N25": [8.22, 8.2, 5.68], "N26": [0.35, 0.19, 3.72], "N27": [6.12, 10.61, 1.55], "N28": [1.26, 1.12, 6.49], "N29": [5.15, 4.62, 6.05], "N30": [10.47, 2.83, 3.38], "N31": [7.03, 5.16, 3.85], "N32": [1.1, 1.26, 0.99], "N33": [8.49, 5.02, 9.68], "N34": [3.44, 2.35, 5.84], "N35": [2.41, 1.85, 3.49], "N36": [1.78, 5.57, 4.56], "N37": [8.13, 8.81, 0.47], "N38": [6.83, 9.54, 8.66], "N39": [6.42, 5.4, 0.99], "N40": [5.69, 7.95, 1.97], "N41": [5.95, 7.3, 7.39], "N42": [8.55, 3.98, 1.61], "N43": [3.24, 7.78, 5.89], "N44": [8.38, 3.35, 5.62], "N45": [6.32, 7.19, 10.03], "N46": [8.67, 6.76, 2.26], "N47": [4.72, 10.14, 7.23], "N48": [7.15, 2.58, 10.06], "N49": [4.84, 0.74, 3.73], "N50": [4.03, 1.66, 1.36], "N51": [7.44, 1.88, 3.26], "N52": [3.21, 0.65, 9.47], "N53": [7.64, 5.71, 6.67], "N54": [7.04, 10.66, 5.75], "N55": [5.97, 4.81, 8.76], "N56": [2.23, 3.36, 8.13], "N57": [9.67, 5.49, 4.77], "N58": [7.55, 1.21, 7.78], "N59": [4.93, 3.42, 3.47], "N60": [4.44, 6.27, 3.86], "N61": [1.66, 4.91, 10.36], "N62": [8.75, 7.65, 8.43], "N63": [0.15, 9.09, 1.59], "N64": [9.34, 1.27, 5.51], "Si65": [6.0, 5.54, 7.22], "Si66": [1.6, 10.38, 6.49], "Si67": [8.34, 9.19, 9.41], "Si68": [9.95, 9.41, 3.14], "Si69": [3.11, 4.68, 0.42], "Si70": [2.07, 8.8, 1.75], "Si71": [3.39, 1.04, 4.69], "Si72": [2.76, 0.76, 0.57], "Si73": [5.68, 3.25, 9.38], "Si74": [6.94, 5.61, 9.91], "Si75": [6.44, 10.62, 7.35], "Si76": [1.4, 4.75, 3.05], "Si77": [4.68, 0.23, 2.08], "Si78": [8.56, 3.54, 10.53], "Si79": [7.62, 5.35, 2.2], "Si80": [7.73, 0.42, 2.46], "Si81": [8.31, 1.43, 9.26], "Si82": [0.03, 0.45, 5.46], "Si83": [3.52, 10.02, 8.53], "Si84": [10.05, 1.04, 0.24], "Si85": [0.92, 6.4, 0.55], "Si86": [4.72, 7.88, 3.34], "Si87": [3.43, 2.38, 8.95], "Si88": [5.4, 6.75, 0.8], "Si89": [5.9, 2.08, 3.99], "Si90": [7.67, 7.37, 7.05], "Si91": [4.92, 2.91, 6.47], "Si92": [7.75, 1.63, 6.09], "Si93": [3.21, 7.25, 9.87], "Si94": [9.61, 6.15, 8.97], "Si95": [9.91, 2.84, 5.18], "Si96": [3.59, 2.8, 2.58], "Si97": [9.41, 7.81, 1.01], "Si98": [4.15, 9.3, 5.74], "Si99": [8.1, 4.95, 5.23], "Si100": [0.47, 5.53, 5.91], "Si101": [5.34, 4.91, 4.3], "Si102": [8.87, 2.61, 2.54], "Si103": [2.08, 7.7, 7.17], "Si104": [0.91, 1.52, 2.78], "Si105": [9.96, 6.51, 3.39], "Si106": [2.89, 6.87, 4.43], "Si107": [6.92, 9.07, 1.65], "Si108": [1.61, 4.97, 8.63], "Si109": [10.02, 8.13, 5.72], "Si110": [5.72, 8.21, 8.82], "Si111": [1.89, 2.71, 6.55], "Mn112": [7.14, 9.31, 4.81]}}, "gap_in_hse06_ev": 4.1, "gap_in_r2scan_ev": 3.12, "levels": [{"charges": "+1/0", "above_valence_edge_in_hse06_ev": 0.98, "below_conduction_edge_in_hse06_ev": 3.13, "above_valence_edge_in_r2scan_ev": -0.11}, {"charges": "0/−1", "above_valence_edge_in_hse06_ev": 1.45, "below_conduction_edge_in_hse06_ev": 2.65, "above_valence_edge_in_r2scan_ev": 1.1}, {"charges": "−1/−2", "above_valence_edge_in_hse06_ev": 2.65, "below_conduction_edge_in_hse06_ev": 1.46, "above_valence_edge_in_r2scan_ev": 2.33}], "vertical_levels": [{"from_charge": "+1", "to_charge": "0", "above_valence_edge_in_hse06_ev": 2.41, "below_conduction_edge_in_hse06_ev": 1.7}, {"from_charge": "0", "to_charge": "−1", "above_valence_edge_in_hse06_ev": 2.32, "below_conduction_edge_in_hse06_ev": 1.79}, {"from_charge": "−1", "to_charge": "0", "above_valence_edge_in_hse06_ev": 0.71, "below_conduction_edge_in_hse06_ev": 3.39}, {"from_charge": "−1", "to_charge": "−2", "above_valence_edge_in_hse06_ev": 3.58, "below_conduction_edge_in_hse06_ev": 0.52}, {"from_charge": "−2", "to_charge": "−1", "above_valence_edge_in_hse06_ev": 1.78, "below_conduction_edge_in_hse06_ev": 2.33}], "u_by_charge_in_hse06_ev": {"−1": 1.19}, "states_in_hse06": [{"charge": "+1", "unpaired_electrons": 4, "carriers": "on or beside the defect", "lowest_of_the_charges_tried_at_fermi_levels": "below 0.98 eV", "formation_energy_in_r2scan_ev": 2.07, "correction_included_in_hse06_ev": 0.26, "bonds_of_the_added_Mn": "N at 1.86, N at 1.91, N at 1.99, N at 2.10 Å", "new_bonds_between_anions": ["N25–N54 at 1.40 Å"], "atoms_with_most_spin": [{"atom": "Mn112", "spin": 4.06}, {"atom": "N54", "spin": -0.19, "from_the_added_atom_angstrom": 1.9, "bonds": "N at 1.40, Si at 1.81, Mn at 1.86 Å"}], "other_minima": [{"uncorrected_energy_over_this_in_hse06_ev": 0.99, "unpaired_electrons": 2}], "unpaired_electrons_tried_in_either_method": [0, 2, 4], "starts": {"HSE06": 2, "r²SCAN": 18}, "largest_force_ev_per_angstrom": 0.042, "relaxed_positions_of_atoms_that_moved_over_0.15_angstrom": {"N1": [6.19, 1.97, 5.64], "N9": [10.06, 8.09, 4.13], "N10": [5.18, 9.01, 4.47], "N24": [8.06, 9.74, 2.87], "N25": [8.2, 8.47, 6.1], "N44": [8.41, 3.47, 5.72], "N54": [7.61, 9.74, 6.08], "N58": [7.58, 1.04, 7.68], "Si75": [6.52, 10.4, 7.37], "Si90": [7.63, 7.35, 7.26], "Si92": [7.8, 1.94, 6.2], "Mn112": [7.08, 8.88, 4.52]}}, {"charge": "0", "unpaired_electrons": 3, "carriers": "on or beside the defect", "lowest_of_the_charges_tried_at_fermi_levels": "above 0.98 eV and below 1.45 eV", "formation_energy_in_r2scan_ev": 1.96, "bonds_of_the_added_Mn": "N at 1.72, N at 1.87, N at 1.91, N at 2.21 Å", "atoms_with_most_spin": [{"atom": "Mn112", "spin": 3.54}, {"atom": "N54", "spin": -0.64, "from_the_added_atom_angstrom": 1.7, "bonds": "Mn at 1.72, Si at 1.75, Si at 2.19 Å"}], "other_minima": [{"uncorrected_energy_over_this_in_hse06_ev": 1.82, "unpaired_electrons": 3}], "unpaired_electrons_tried_in_either_method": [1, 3], "starts": {"HSE06": 2, "r²SCAN": 12}, "largest_force_ev_per_angstrom": 0.028, "relaxed_positions_of_atoms_that_moved_over_0.15_angstrom": {"N10": [5.23, 8.97, 4.52], "N24": [8.09, 9.73, 2.92], "N25": [8.33, 8.13, 5.77], "Si92": [7.78, 1.8, 6.12]}}, {"charge": "−1", "unpaired_electrons": 4, "carriers": "on or beside the defect", "lowest_of_the_charges_tried_at_fermi_levels": "above 1.45 eV and below 2.65 eV", "formation_energy_in_r2scan_ev": 3.06, "correction_included_in_hse06_ev": 0.14, "bonds_of_the_added_Mn": "N at 1.78, N at 1.93, N at 1.93, N at 2.20 Å", "atoms_with_most_spin": [{"atom": "Mn112", "spin": 3.74}], "unpaired_electrons_tried_in_either_method": [0, 2, 4], "starts": {"HSE06": 1, "r²SCAN": 15}, "largest_force_ev_per_angstrom": 0.01, "relaxed_positions_of_atoms_that_moved_over_0.15_angstrom": {"N10": [5.23, 9.0, 4.49], "N24": [8.11, 9.73, 2.9], "N25": [8.37, 8.1, 5.77]}}, {"charge": "−2", "unpaired_electrons": 5, "carriers": "on or beside the defect", "lowest_of_the_charges_tried_at_fermi_levels": "above 2.65 eV", "formation_energy_in_r2scan_ev": 5.39, "correction_included_in_hse06_ev": 0.69, "bonds_of_the_added_Mn": "N at 1.93, N at 2.00, N at 2.01, N at 2.17 Å", "atoms_with_most_spin": [{"atom": "Mn112", "spin": 4.48}, {"atom": "N54", "spin": 0.1, "from_the_added_atom_angstrom": 1.9, "bonds": "Si at 1.66, Si at 1.77, Mn at 1.93 Å"}], "other_minima": [{"uncorrected_energy_over_this_in_hse06_ev": 0.66, "unpaired_electrons": 3, "carriers": "some trapped elsewhere in the film"}], "unpaired_electrons_tried_in_either_method": [1, 3, 5], "starts": {"HSE06": 2, "r²SCAN": 17}, "largest_force_ev_per_angstrom": 0.009, "relaxed_positions_of_atoms_that_moved_over_0.15_angstrom": {"N10": [5.16, 8.99, 4.44], "N24": [8.14, 9.74, 2.85], "N25": [8.4, 8.05, 5.79], "Mn112": [7.15, 9.16, 4.69]}}]}